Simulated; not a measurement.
{"formula": "Ca2GaSi", "space_group": "Amm2", "property": "plasma frequency and Fermi velocity", "method": {"name": "r²SCAN", "program": "The DFT code and BoltzTraP2 26.3.1", "known_error": "In our tests on 28 metals, its plasma frequencies missed the measured ones by 13% in the median and were mostly too high, most of all in the magnets Fe and FeSn, at 1.7 and 2.6 times the measured."}, "notes": ["BoltzTraP2 interpolated the bands from 347 irreducible k-points. The sums over the Fermi surface are at 300 K, without spin–orbit coupling. The plasma frequency is Drude's, unscreened. All electrons are taken to have one mean free path λ, which isn't calculated. Correlations that make electrons heavier are left out."], "structure": {"cell": {"a": 4.082, "b": 4.441, "c": 11.019}, "sites": [["Ca", "2a", 0, 0, 0], ["Ca", "2b", 0.5, 0, 0.281], ["Ga", "2a", 0, 0, 0.7063], ["Si", "2b", 0.5, 0, 0.5714]], "relaxed_in": "r²SCAN", "starting_structure": "a calculated one from the Materials Project"}, "values": {"plasma_frequency_eV": 2.62, "rms_fermi_velocity_1e5_m_per_s": 4.81, "resistivity_times_mean_free_path_1e-16_ohm_m2": 36.1, "lowest_plasma_frequency_eV": 1.39, "highest_plasma_frequency_eV": 3.9, "resistivity_times_mean_free_path_along_best_axis_1e-16_ohm_m2": 17.0, "resistivity_times_mean_free_path_along_worst_axis_1e-16_ohm_m2": 96.2}, "ground_state": {"method": "r²SCAN", "program": "dft", "energy_above_hull_meV_per_atom": 0, "magnetic_order": "none"}, "notes_on_the_results": {"notes": ["The plasma frequency is 3.90 eV along b, 1.87 along a and 1.39 along c, with a root mean square of 2.62. On their own k-mesh, these sums have 0.28 states per eV and atom at the Fermi level.", "The resistivity times λ is 17.0 × 10⁻¹⁶ Ω m² along b, 70.9 along a and 96.2 along c, with a harmonic mean of 36.1."]}, "run_times": {"this_property": ["r²SCAN single point with band energies, 3 runs (4 atoms, 448 k-points): from 14 s (bands at 150 k-points) to 31 s (bands at 320 k-points) on 4 vCPUs (AMD EPYC), summing to 71 s.", "BoltzTraP2, band interpolation and Boltzmann transport, 2 runs (4 atoms, 3 bands): 5 s (150 irreducible k-points) and 6 s (347 irreducible k-points) on 4 vCPUs (AMD EPYC).", "Together these used 5.5 vCPU-minutes."]}}